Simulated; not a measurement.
{"formula": "BaSrPdO3", "space_group": "Imm2", "property": "electric field gradients and quadrupole couplings", "method": {"name": "r²SCAN", "program": "dft", "known_error": "In our tests on 74 crystals, 83 quadrupole couplings of various elements lay typically 10% from the measured ones, and within 25% four times in five, though small ones can be far off."}, "notes": ["The gradients are for atoms at rest. Vzz is the tensor's principal value of largest size. A coupling is the size of eQVzz/h, for the isotope's tabulated quadrupole moment Q (Stone, IAEA, INDC(NDS)-0833, 2021). A site's number counts its element's sites in the structure's order."], "caution": "The crystal's structure or ground state is in some doubt; see the notes after the results.", "structure": {"cell": {"a": 3.7, "b": 4.05, "c": 13.061}, "sites": [["Ba", "2a", 0, 0, 0], ["Sr", "2a", 0, 0, 0.2926], ["Pd", "2a", 0, 0, 0.6457], ["O", "2a", 0, 0, 0.486], ["O", "2a", 0, 0, 0.8016], ["O", "2b", 0, 0.5, 0.6596]], "relaxed_in": "r²SCAN", "starting_structure": "a calculated one, made by putting other elements into a structure from the Materials Project or the Crystallography Open Database and relaxing it with the learned potential PET-OMat"}, "values": {"sites": {"Ba": {"Vzz_1e21_V_per_m2": 3.02, "asymmetry": 0.23, "isotope": "137Ba", "quadrupole_coupling_size_MHz": 17.2, "highest_NQR_line_MHz": 8.69}, "Sr": {"Vzz_1e21_V_per_m2": 3.51, "asymmetry": 0.73, "isotope": "87Sr", "quadrupole_coupling_size_MHz": 25.9, "highest_NQR_line_MHz": 4.12}, "Pd": {"Vzz_1e21_V_per_m2": null}, "O1": {"Vzz_1e21_V_per_m2": 10.0, "asymmetry": 0.05, "Vzz_axis": "along c (towards a neighbouring Pd)", "isotope": "17O", "quadrupole_coupling_size_MHz": 6.22, "highest_NQR_line_MHz": 1.87}, "O2": {"Vzz_1e21_V_per_m2": 9.24, "asymmetry": 0.23, "Vzz_axis": "along c (towards a neighbouring Pd)", "isotope": "17O", "quadrupole_coupling_size_MHz": 5.72, "highest_NQR_line_MHz": 1.7}, "O3": {"Vzz_1e21_V_per_m2": 15.3, "asymmetry": 0.14, "Vzz_axis": "along b (towards a neighbouring Pd)", "isotope": "17O", "quadrupole_coupling_size_MHz": 9.47, "highest_NQR_line_MHz": 2.83}}}, "ground_state": {"method": "r²SCAN", "program": "dft", "energy_above_hull_meV_per_atom": 15, "magnetic_order": "none"}, "notes_on_the_results": {"notes": ["In 10²¹ V/m², Vzz comes out as −7.97 (asymmetry 0.53) at Pd. That isn't given as a value, since it's what is left of large parts that cancel, on which our codes have disagreed.", "By Löwdin's projections, O1's p orbital along the axis of Vzz holds 1.51 electrons, and the two across it 1.73 each on average; O2's p orbital along the axis of Vzz holds 1.48 electrons, and the two across it 1.73 each on average; O3's p orbital along the axis of Vzz holds 1.43 electrons, and the two across it 1.77 each on average. These counts move charge from anions to cations, so they compare only between sites with like neighbours, and to about 0.03 electron. In our tests such counts followed large changes of a gradient, but not always those of about 10%.", "The remaining notes are on the crystal's structure and ground state.", "In our tests on compounds of Rh, Ir, Pd, Pt or Au with oxygen or a halogen, so narrow a gap in r²SCAN was typically 45 to 65% narrower than HSE06's, which may itself be too wide."]}, "run_times": {"this_property": ["r²SCAN single point with electric field gradients (6 atoms, 392 k-points): 11 s on 4 vCPUs (AMD EPYC).", "r²SCAN single point (6 atoms, 392 k-points): 11 s on 4 vCPUs (AMD EPYC).", "Together these used 88 vCPU-seconds."]}}